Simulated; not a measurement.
{"formula": "La2OSeF2", "space_group": "R-3m", "property": "vacancy", "of": {"defect": "Se vacancy", "charge": 0}, "method": {"name": "r²SCAN supercell, relaxed in a fixed cell", "program": "dft", "known_error": "In 25 pure metals the vacancy's energy was 0.3 eV from the measured one on average and up to 1.1 eV off, and five vacancies other than O's in compounds with a gap were 0.2 to 1.1 eV too low; no alloy or metallic compound was checked, and of magnetic compounds only two oxides, whose O vacancies were 0.3 and 0.9 eV too high."}, "notes": ["It is in a supercell of 84 atoms that repeats every 11.0 Å.", "In the compound the chemical potential of Se is at most its element's, and wherever it is lower, the vacancy costs less by as much.", "Only the neutral defect was calculated, though in a crystal with a gap a charged one may cost less.", "The remaining notes are on the crystal's structure and ground state.", "The gap in r²SCAN is typically 20 to 30% too narrow, by our tests."], "caution": "The crystal's structure or ground state is in some doubt; see the notes after the results.", "values": {"formation_energy_with_its_atom_put_in_its_element_eV": 5.01, "the_same_with_no_atom_moved_eV": 5.03, "element_as": "trigonal Se (space group P3_121)", "change_of_net_moment_muB": 0.0}, "structure": {"cell": {"a": 4.154, "c": 44.643}, "sites": [["La", "6c", 0, 0, 0.1332], ["La", "6c", 0, 0, 0.2934], ["O", "6c", 0, 0, 0.1862], ["Se", "6c", 0, 0, 0.4207], ["F", "6c", 0, 0, 0.0358], ["F", "6c", 0, 0, 0.348]], "relaxed_in": "r²SCAN", "starting_structure": "a calculated one from the Open Quantum Materials Database"}, "ground_state": {"method": "r²SCAN", "program": "dft", "energy_above_hull_meV_per_atom": 16, "magnetic_order": "none"}, "notes_on_the_results": {"notes": ["Relaxing moves the nearest atoms: 6 La by 0.01 Å inwards; 4 F by 0.05 Å inwards; 3 O by 0.02 Å inwards.", "The crystal's gap in r²SCAN is 3.07 eV, and the vacancy leaves 2.0 electrons in it, about 2.5 eV above the valence band.", "A learned potential (PET-OMat) gave DFT its first guess, and found no other low minimum by pushing the atoms around this vacancy.", "The remaining notes are on the crystal's structure and ground state.", "The crystal lies 16 meV per atom above another structure of this formula, one from OQMD in space group P6_3/m."]}, "run_times": {"this_property": ["The learned potential PET-OMat, relaxations of a supercell with a vacancy (83 atoms, 1 defect position): 43 s on 16 vCPUs (Intel Xeon).", "r²SCAN relaxation in a fixed cell, 2 runs (4 k-points): 28 s (84 atoms, 4 steps) and 78 s (83 atoms, 6 steps) on 16 vCPUs (Intel Xeon).", "r²SCAN single point, 4 runs (83 atoms): from 19 s (4 k-points) to 2.1 min (18 k-points) on 16 vCPUs (Intel Xeon), summing to 4.5 min.", "r²SCAN single point, 2 runs (12 atoms): 8 s (28 k-points) and 23 s (126 k-points) on 4 vCPUs (Intel Xeon).", "Together these used 1.9 vCPU-hours.", "Its runs, timed or not, include those on the perfect crystal, but not any shared ones behind its element's energy."]}}